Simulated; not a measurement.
{"formula": "Na4ScNp3N8", "space_group": "C2/m", "property": "plasma frequency and Fermi velocity", "method": {"name": "r²SCAN", "program": "The DFT code and BoltzTraP2 26.3.1", "known_error": "In our tests on 28 metals, its plasma frequencies missed the measured ones by 13% in the median and were mostly too high, most of all in the magnets Fe and FeSn, at 1.7 and 2.6 times the measured."}, "notes": ["The sums over the Fermi surface are at 300 K, without spin–orbit coupling. The plasma frequency is Drude's, unscreened. All electrons are taken to have one mean free path λ, which isn't calculated. Correlations that make electrons heavier are left out.", "In reality an actinide's 5f bands are much changed by spin–orbit coupling and by correlation, which are left out, so these figures are only a rough guide wherever those bands reach the Fermi level.", "These are the figures of the magnetic order that is given, and can change much with that order.", "The remaining notes are on the crystal's structure and ground state.", "A partly filled 5f shell has several states in r²SCAN, and a calculation can end in one that is up to 0.1 eV per atom above the lowest, with another gap and another ranking of the magnetic orders. In our tests, r²SCAN's volumes for metals with moments on uranium, plutonium or americium ran from 6% too small to 15% too large. An order of the 5f electrons can distort a crystal far more here than it really does: in our tests it strained a cubic one by 3.5%.", "The ground state's moments on neptunium are the spins alone, without the orbital moments that spin–orbit coupling brings. The real moments on neptunium, and their order, may be quite different, and in many such metals they vanish.", "DFT can miss strong correlation in the 5f bands of neptunium, so the real states at the Fermi level may be quite different.", "The ground state's two gaps alone don't show whether spin–orbit coupling has inverted the bands.", "r²SCAN can give a metal moments that are too large, or that the real one lacks, and can choose the wrong order."], "caution": "Some of these results are doubtful; see the notes after them.", "values": {"plasma_frequency_eV": 0.52, "rms_fermi_velocity_1e5_m_per_s": 2.37, "resistivity_times_mean_free_path_1e-16_ohm_m2": 477, "lowest_plasma_frequency_eV": 0.06, "highest_plasma_frequency_eV": 0.88, "resistivity_times_mean_free_path_along_best_axis_1e-16_ohm_m2": 175, "resistivity_times_mean_free_path_along_worst_axis_1e-16_ohm_m2": null, "spin_polarisation_of_current_percent": 100}, "structure": {"cell": {"a": 11.655, "b": 6.89, "c": 6.896, "beta": 125.76}, "sites": [["Na", "2a", 0, 0, 0], ["Na", "2b", 0, 0.5, 0], ["Na", "4e", 0.25, 0.25, 0], ["Sc", "2c", 0, 0, 0.5], ["Np", "2d", 0, 0.5, 0.5], ["Np", "4f", 0.25, 0.25, 0.5], ["N", "4i", 0.2343, 0, 0.6835], ["N", "4i", 0.2835, 0, 0.3082], ["N", "8j", 0.0284, 0.2562, 0.3159]], "relaxed_in": "r²SCAN", "starting_structure": "a calculated one from the Alexandria database"}, "ground_state": {"method": "r²SCAN", "program": "dft", "energy_above_hull_meV_per_atom": 8, "magnetic_order": "ferrimagnetic", "kind_of_order_is_decided_in_this_method": false}, "notes_on_the_results": {"notes": ["The plasma frequency is 0.88 eV along b, 0.19 along a and 0.06 normal to the ab plane, with a root mean square of 0.52.", "The resistivity times λ is 175 × 10⁻¹⁶ Ω m² along b, 1800 along a and 22000 normal to the ab plane, with a harmonic mean of 477. A product of over 999 isn't given as a value, since it is only rough, and the k-mesh's noise can make it far too low.", "The mean plasma frequency is 0.52 eV for the majority spin and 0.00 eV for the minority spin, which add in squares. In these sums the two spins have 0.03 and 0.00 states per eV and atom. With one relaxation time, the current's spin polarisation is 100%, in favour of the majority spin.", "These figures aren't quite converged: between the two densest k-meshes that were used, the lowest, the middle and the highest plasma frequency differ by 0.00, 0.01 and 0.05 eV, and their root mean square by 6%.", "A plasma frequency under 0.2 eV may be mostly the k-mesh's noise.", "A check of the slopes at some points suggests that the interpolation makes the plasma frequency about 4% too low.", "In this method it has few carriers, whose number rests on a slight overlap of the bands, so these figures are only rough.", "The remaining notes are on the crystal's structure and ground state.", "The crystal's relaxation began in space group R-3m with 16 atoms in the primitive cell, and didn't keep that symmetry.", "The magnetic order is undecided, since the lowest states are too close to rank with confidence.", "The ground state's bands, in r²SCAN, touch or overlap only slightly, and that functional can close a real gap."]}, "run_times": {"this_property": ["r²SCAN single point with band energies, 41 runs (16 atoms, 1,024 k-points, spin-polarised): from 2.2 min (bands at 639 k-points) to 10 min (bands at 688 k-points) on 16 vCPUs, summing to 4.2 h.", "BoltzTraP2, band interpolation and Boltzmann transport, 4 runs (16 atoms, 4 bands): from 2 s (100 irreducible k-points) to 15 s (1,810 irreducible k-points) on 4 vCPUs (AMD EPYC), summing to 24 s.", "BoltzTraP2, band interpolation and Boltzmann transport, 2 runs (16 atoms, 4 bands): 58 s (5,110 irreducible k-points) and 12 min (14,460 irreducible k-points) on 32 vCPUs.", "Together these used 74 vCPU-hours."]}}